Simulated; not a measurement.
{"kind": "a ferroelectric domain wall in a random alloy", "material": "Al₀.₅₈₃Mg₀.₂₀₈Zr₀.₂₀₈N", "phase": "wurtzite (P6₃mc), whose non-polar parent has flat hexagonal layers. That phase is assumed, and needn't be the stable one, nor switch in practice", "condition": "on its own relaxed lattice", "wall": "180° wall on (11-20), the armchair inversion boundary", "method": "Plane-wave PAW DFT at 0 K, with no applied field and no zero-point energy, in the DFT code, whose builds are named with the runs below. The main method is r²SCAN+rVV10, on whose forces the structures were relaxed. The periodic cell has 240 sites and two walls, and is 25 Å long. It holds one random arrangement (number 1), with the guests spread evenly over the planes, and its lattice is the single domain's, relaxed in the host's shape. The wall's energy is the mean of four walls, from two cells in which the domains have changed places, so that the alloy's local preference for either domain cancels. One wall was then put at four places, 1.6 Å apart, which climbing elastic bands join, with the wall held flat, so that all the rows of atoms in one plane reverse together. A wall that moves row by row meets lower barriers. The learned potential PET-MAD proposed starts and steps. It relaxed 6 shaken copies of each single domain, 11 of each place of the wall and several starting paths for each band, and DFT tried the lowest. A copy of a single domain in which a row had reversed wasn't counted, though in a rich alloy one can be lower. The values in r²SCAN, PBEsol, LDA and HSE06 are single points on the main method's structures, stretched as each one's lattice of the pure host is, which tend to agree better than separate relaxations would. In a rich alloy the pure host's stretch leaves the other methods under stress. The DFT code's energies are on a shifted 2×2×1 k-mesh, at a cutoff of 540 eV (510 in HSE06). Its search for lower electronic states was on for each of those points, which were closed shells, without spin.", "numerical_checks": "One arrangement in a small cell is only a sample. Along one series of AlScN the wall's energy strayed from a smooth trend by up to about 20%. Barriers hold only for the cell that is named, since in AlN eight lone defects' effects on one changed by 100% of their mean size, on average, in a cell of twice the area.", "series": ["The 180° wall on (11-20), the armchair inversion boundary, in AlN alloyed with Mg and Zr in the ratio 1:1, in arrangement 1, changing the share of its Al that is replaced", "The 180° wall on (11-20), the armchair inversion boundary, in AlN with about 42% of its Al replaced, in arrangement 1, changing the guests"], "lab_check": "No measured barrier or binding energy was found, nor any directly measured wall energy, so those are unchecked. The main method met five of six marks on walls' structure and gap, which were set beforehand. At GaN's (10-10) wall one domain's Ga layers lie 7.5 pm along c from the other's N layers, against a measured 8 ± 1 (7% less), and the wall expands by 4.7 pm, against 0 ± 4, which is the miss (1.7% of the planes' spacing; Labat et al., doi:10.1021/acsnano.5b03857). That plane is lower than (11-20), as is seen. The gap there is unchanged within 0.4%, where luminescence suggests a fall of 0.55% (arXiv:1607.04036). That met its mark only barely, so small changes of a gap shouldn't be trusted. In GaN with 31% Sc, the steps between facing columns are 2% larger for the metals, and 15% smaller for N, than those imaged in a film that its authors modelled at that share (arXiv:2312.08645).", "wall_energy_mJ_per_m2": {"r²SCAN+rVV10": 221, "r²SCAN": 212, "PBEsol": 208, "LDA": 219, "HSE06": 208}, "mean_barrier_of_the_three_steps_in_both_directions_mJ_per_m2": {"r²SCAN+rVV10": 155, "r²SCAN": 156, "PBEsol": 141, "LDA": 147, "HSE06": 153}, "agreement": "The methods agree on the sign of the wall's energy, and span 6% of the largest value. The methods agree on the sign of the mean barrier to one step of the wall, and span 10% of the largest value.", "frame": "The wall lies in the xy plane, with the domain A above it and B below, and a step moves it upwards, so that B grows. From the non-polar parent, A's cations are shifted against its anions towards +x, and B's towards −x, and at a 90° wall both towards +z as well. A row is a line of atoms along x.", "steps": [{"band": 1, "cations_in_the_rows_that_reverse": {"Al": 5, "Mg": 2, "Zr": 1}, "barrier_upwards_and_downwards_eV": {"r²SCAN+rVV10": [1.343, 1.226], "r²SCAN": [1.345, 1.229], "PBEsol": [1.23, 1.119], "LDA": [1.271, 1.151], "HSE06": [1.312, 1.195]}}, {"band": 2, "cations_in_the_rows_that_reverse": {"Zr": 2, "Al": 4, "Mg": 2}, "barrier_upwards_and_downwards_eV": {"r²SCAN+rVV10": [0.837, 1.21], "r²SCAN": [0.851, 1.216], "PBEsol": [0.75, 1.119], "LDA": [0.767, 1.154], "HSE06": [0.821, 1.21]}}, {"band": 3, "cations_in_the_rows_that_reverse": {"Al": 5, "Zr": 2, "Mg": 1}, "barrier_upwards_and_downwards_eV": {"r²SCAN+rVV10": [1.02, 1.005], "r²SCAN": [1.025, 1.017], "PBEsol": [0.918, 0.933], "LDA": [0.945, 0.935], "HSE06": [0.992, 1.0]}}], "in_r²SCAN+rVV10": {"lattice_Å": {"a": 3.285, "c": 5.023}, "shift_between_the_domains_as_a_share_of_the_pure_host's": 0.894, "wall's_area_in_the_cell_Å2": 114.3, "pure_host's_wall_energy_mJ_per_m2": 299, "bonds_and_charges": {"about": "An ion's neighbours are the counter-ions within 1.27 times the mean of its three shortest bonds.", "in_a_single_domain": {"Al": {"ions_by_number_of_neighbours": {"4": 70}, "shortest_mean_longest_bond_Å": [1.792, 1.915, 2.053], "least_and_most_Bader_charge": [2.48, 2.5]}, "N": {"least_and_most_Bader_charge": [-2.5, -1.89]}, "Mg": {"ions_by_number_of_neighbours": {"4": 25}, "shortest_mean_longest_bond_Å": [1.973, 2.07, 2.272], "least_and_most_Bader_charge": [1.69, 1.7]}, "Zr": {"ions_by_number_of_neighbours": {"4": 23, "5": 2}, "shortest_mean_longest_bond_Å": [1.924, 2.081, 2.591], "least_and_most_Bader_charge": [2.24, 2.31]}}, "within_2.9_Å_of_the_walls": {"Al": {"ions_by_number_of_neighbours": {"4": 38}, "shortest_mean_longest_bond_Å": [1.762, 1.912, 2.155], "least_and_most_Bader_charge": [2.48, 2.5]}, "N": {"least_and_most_Bader_charge": [-2.5, -1.92]}, "Mg": {"ions_by_number_of_neighbours": {"4": 13}, "shortest_mean_longest_bond_Å": [1.967, 2.077, 2.215], "least_and_most_Bader_charge": [1.69, 1.7]}, "Zr": {"ions_by_number_of_neighbours": {"4": 12, "5": 1}, "shortest_mean_longest_bond_Å": [1.921, 2.08, 2.529], "least_and_most_Bader_charge": [2.25, 2.31]}}}}, "gap_on_the_k-mesh,_which_misses_Γ,_in_a_single_domain_and_with_the_walls_eV": {"r²SCAN+rVV10": [2.24, 2.06], "HSE06": [2.99, 2.83]}, "structure_in_r²SCAN+rVV10": {"about": "The atoms within 2.9 Å of the plane where the domains were joined, in Å.", "cell": [[10.047, 0.0, 0.0], [0.0, 11.379, 0.0], [0.001, 2.77, 24.712]], "atoms": ["Mg -0.131 4.706 -2.455", "Al 2.212 6.486 -2.387", "N 0.349 6.689 -2.463", "N 2.643 4.618 -2.502", "Zr -0.297 10.361 -2.580", "Al 2.247 0.980 -2.500", "N 0.337 0.988 -2.451", "N 2.801 10.522 -2.532", "Mg 4.762 4.769 -2.508", "Al 7.243 6.583 -2.379", "N 5.418 6.698 -2.300", "N 7.806 4.779 -2.418", "Zr 4.932 10.333 -2.472", "Al 7.315 0.891 -2.645", "N 5.435 0.935 -2.711", "N 7.638 10.371 -2.608", "Al -0.262 1.981 -0.933", "Al 2.177 3.758 -0.847", "N 0.335 3.636 -0.841", "N 2.808 1.870 -0.870", "Al -0.246 7.419 -0.857", "Mg 2.376 9.310 -0.873", "N 0.162 9.305 -0.922", "N 2.815 7.351 -0.855", "Zr 4.913 1.946 -0.965", "Al 7.339 3.884 -0.856", "N 5.455 3.783 -0.823", "N 7.764 1.930 -1.094", "Al 4.738 7.482 -0.793", "Mg 7.364 9.229 -0.838", "N 5.216 9.355 -0.676", "N 7.925 7.343 -0.853", "Zr 0.162 10.394 0.815", "Al 2.839 0.943 0.793", "N -0.223 1.095 0.851", "N 2.278 10.573 0.794", "Mg 0.295 4.663 0.888", "Al 2.921 6.459 0.788", "N -0.141 6.660 0.873", "N 2.493 4.633 0.836", "Al 5.540 10.289 0.891", "Zr 7.741 1.036 0.819", "N 4.986 0.757 0.813", "N 7.504 10.441 0.829", "Mg 5.381 4.811 0.915", "Al 8.016 6.490 0.803", "N 4.799 6.730 0.916", "N 7.558 4.633 0.865", "Al 0.389 7.473 2.420", "Zr 2.823 9.482 2.457", "N 0.010 9.311 2.479", "N 2.299 7.440 2.367", "Al 0.418 1.916 2.552", "Al 2.870 3.754 2.435", "N -0.196 3.619 2.564", "N 2.451 1.833 2.441", "Al 5.464 7.533 2.398", "Mg 7.930 9.399 2.540", "N 4.998 9.467 2.511", "N 7.345 7.459 2.334", "Zr 5.230 1.861 2.594", "Al 8.029 3.745 2.439", "N 4.761 3.793 2.610", "N 7.314 1.908 2.688"]}, "run_times": ["r²SCAN+rVV10 relaxation of the unit cell, with starts or steps proposed by the learned potential PET-MAD, and its Berry phases (4 atoms): 26 s on 8 vCPUs (AMD EPYC).", "r²SCAN+rVV10 relaxations and elastic bands of a clean wall in the DFT code, with starts or steps proposed by the learned potential PET-MAD (60 atoms): 322 s on 8 vCPUs (AMD EPYC).", "r²SCAN+rVV10 single points, with a search for lower electronic states (60 atoms): 61 s on 8 vCPUs (AMD EPYC).", "r²SCAN+rVV10 relaxations of the alloy's two single domains, in the DFT code, with starts or steps proposed by the learned potential PET-MAD (240 atoms): 401 s on 16 vCPUs (AMD EPYC 9R45).", "r²SCAN+rVV10 relaxations of the alloy with the wall at one place, in the DFT code, with starts or steps proposed by the learned potential PET-MAD, 5 runs (240 atoms): 342 to 427 s each on 16 vCPUs (AMD EPYC, Intel Xeon).", "r²SCAN+rVV10 elastic bands of one step of the wall, in the DFT code, with starts or steps proposed by the learned potential PET-MAD, 3 runs (240 atoms): 1,725 to 7,610 s each on 16 vCPUs (AMD EPYC, Intel Xeon).", "r²SCAN+rVV10 single points, with a search for lower electronic states (240 atoms): 2,712 s on 16 vCPUs (Intel Xeon).", "r²SCAN relaxation of the unit cell, with starts or steps proposed by the learned potential PET-MAD, and its Berry phases (4 atoms): 22 s on 8 vCPUs (AMD EPYC).", "r²SCAN single points, with a search for lower electronic states (240 atoms): 1,639 s on 16 vCPUs (AMD EPYC).", "PBEsol relaxation of the unit cell, with starts or steps proposed by the learned potential PET-MAD, and its Berry phases (4 atoms): 20 s on 8 vCPUs (AMD EPYC).", "PBEsol single points, with a search for lower electronic states (240 atoms): 504 s on 16 vCPUs (Intel Xeon).", "LDA relaxation of the unit cell, with starts or steps proposed by the learned potential PET-MAD, and its Berry phases (4 atoms): 17 s on 8 vCPUs (AMD EPYC).", "LDA single points, with a search for lower electronic states (240 atoms): 575 s on 16 vCPUs (Intel Xeon).", "HSE06 relaxation of the unit cell, with starts or steps proposed by the learned potential PET-MAD (4 atoms): 19 s on 8 vCPUs (AMD EPYC).", "HSE06 single points, with a search for lower electronic states (240 atoms): 15,725 s on 16 vCPUs (AMD EPYC)."]}